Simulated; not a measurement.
{"title": "First ligand exchange, on hydroxylated monoclinic HfO₂(-111), with 2.3 terminal OH and 2.3 bridging OH per nm²: AsCl₃ binds at O–H and loses Cl as HCl", "sort": "first ligand exchange", "process": "Steps of this sort occur in a precursor's half-cycle of atomic layer deposition. These molecules and this surface are one of many combinations that were calculated for comparison, and need not be a working process.", "equation": "O–H* + AsCl₃ → O–AsCl₂* + HCl", "notation": "A star marks what is bound to the surface.", "surface": "hydroxylated monoclinic HfO₂(-111), with 2.3 terminal OH and 2.3 bridging OH per nm²", "molecules": ["AsCl₃, arsenic trichloride", "HCl, hydrogen chloride"], "series": [{"series": "on several surfaces: AsCl₃ binds at X–H and loses Cl as HCl", "what_changes": "the surface", "here": "hydroxylated monoclinic HfO₂(-111), with 2.3 terminal OH and 2.3 bridging OH per nm²"}, {"series": "on hydroxylated monoclinic HfO₂(-111), with 2.3 terminal OH and 2.3 bridging OH per nm²: MCl₃ binds at O–H and loses Cl as HCl", "what_changes": "the central atom M", "here": "As"}, {"series": "on hydroxylated monoclinic HfO₂(-111), with 2.3 terminal OH and 2.3 bridging OH per nm²: AsL₃ binds at O–H and loses L as HL", "what_changes": "the ligand L", "here": "Cl"}], "method": {"slab": "The slab was cut from the bulk crystal, with 3 trilayers, of which the lowest is held. Water was split on it, at places that were sought with the learned potential PET-MAD and ranked in r²SCAN+rVV10. Its back has the same ending, which is held too. The cell has r²SCAN+rVV10's own lattice constants. A terminal OH can lean over to bridge two Hf at almost no change of energy, so an adsorbate can move it. On the like face of ZrO₂ every OH is bridging. For this record DFT relaxed all but the 45 held atoms of the slab's 126 (Hf₃₆H₁₂O₇₈), in a periodic cell of 11.87 by 12.09 Å at 114° (1.31 nm²) that is 27.5 Å high. Any DFT that went into making the slab beforehand, as for its lattice constants, was done in our DFT code, another plane-wave PAW code.", "dft": "Plane-wave PAW DFT in VASP 6.6.1, with a cutoff of 500 eV, the Γ point alone, Gaussian smearing of 0.01 eV and a dipole correction. Each gas is one molecule in a box, at the same cutoff. The PAW datasets are VASP's As_d, Cl_h, H_GW, Hf_sv_GW and O_GW_new, whose projectors are applied in real space on slabs. Structures were converged on r²SCAN+rVV10's own forces, to 0.03 eV/Å unless a doubt says otherwise, by our optimiser, in which a learned potential only chooses the next point, or for some of this step's minima by a preconditioned L-BFGS on DFT's forces alone. Each energy is then a single point from a fresh start, with its total moment held at a whole number. Where a closed shell on a slab had orbitals that polarise easily, or a narrow gap, a start with opposed moments was tried too, and a triplet if that won, if the gap was narrow or, in r²SCAN+rVV10, if one atom had filled and empty levels close together. A molecule with a small gap was tried at other total moments. Other methods began from r²SCAN+rVV10's moments, and on a slab kept an open shell's total. The lowest state is given, and that search can miss a lower one. The values in HSE06-D3(BJ), rev-vdW-DF2 and RPBE are such single points on r²SCAN+rVV10's structures, and not those methods' own minima or saddles. RPBE has no dispersion term, so can put a state that dispersion binds, as it does a large adsorbed molecule, far too high. Short launches in RPBE start each run, seed its spins, and print the charges of r²SCAN+rVV10's orbitals, which they then hold still. Their energies and forces, of which VASP can warn, aren't used.", "search": "Paths were searched with the potential PET-MAD (PET-MAD-S 1.6, learned from r²SCAN without spin), with D3(BJ) added. From 16 choices of reacting atoms it relaxed 224 poses with the bonds half made, tried to climb from 42 of them to saddles, and drove the bonds from 20 other starts, and found 9 paths, repeats included. The choices were of these sorts: at an OH bonded to one Hf, with that group's own hydrogen; at an OH bonded to two Hf, with that group's own hydrogen; at an OH bonded to two Hf, with the proton of a neighbour, an OH bonded to one Hf; at an OH bonded to one Hf, with the proton of a neighbour, an OH bonded to two Hf; at an O atom bonded to three Hf, with the proton of a neighbour, an OH bonded to two Hf; at an O atom bonded to three Hf, with the proton of a neighbour, an OH bonded to one Hf. A second learned potential made 170 further searches for saddles and relaxed 200 poses of the adsorbed gas. The path that is given began as the second potential's proposal. 5 of the lowest paths were then tried in DFT. The record gives one that runs downhill from the gas if there is one, and otherwise the lowest, preferring those without side reactions. Each saddle has a negative curvature in DFT, and was followed down on both sides. A lower path, or another reaction altogether, may exist. Any barrier between the gas and the path's start wasn't searched for in DFT. For the product, DFT also began from a like step's form, with this step's elements put in and relaxed on a learned potential.", "zero_point_terms": "They are harmonic, from the vibrations of 11 atoms at and around the reacting bonds, with all the others held. Each is for r²SCAN+rVV10's own states, and needn't suit a method whose value is between others. DFT's are from central differences of 0.03 Å, which soften the turning of an X–H, so that a free H₂'s or HF's reads up to about 200i cm⁻¹. "}, "known_errors": ["This sort of step missed our check against measurements. Against 4 measured apparent activation energies, of silanes with silica's OH and of water with Al–CH₃, with zero-point terms added, r²SCAN+rVV10 was off by 0.27 eV on average (31% of their mean size), and too low in 2. On the same structures the error was 0.26 eV (30%) in HSE06-D3(BJ), 0.28 eV (33%) in rev-vdW-DF2, 0.48 eV (56%) in RPBE. Of 5 differences over 0.3 eV between those cases, r²SCAN+rVV10 had the right sign in 3, and was off by 0.45 eV (55%) on average. One reference was measured in supercritical CO₂, and one is our slope through two measured rates. No barrier of a metal precursor, or on a nitride, was checked. As a rough test of energies, one molecule's ligand exchanges in r²SCAN+rVV10 released this share of a whole cycle's measured heat, which includes the film's condensation: 72% for Al₂O₃. These checks, and any counts of repeated searches, are from calculations in our DFT code, another code. On our DFT code's structures for 81 cases, VASP's barriers and energies differed from that code's by a mean 0.016 eV in r²SCAN+rVV10 (1.4% of their mean size), by 0.009 eV or less in HSE06-D3(BJ) and RPBE (under 1%), and by 0.031 eV in rev-vdW-DF2 (3%). In the 38 quickest of 64 cases that were repeated whole, r²SCAN+rVV10's values differed by a median 0.013 eV (1%). But three of those searches ended with another path or site, and had values up to fourfold, or 1.5 eV, apart.", "In 97 random steps of this kind, searched with one potential, a second search with twice the tries found a path more than 0.1 eV lower, or one with no barrier, in 16, where barriers averaged 0.9 eV. Three slower ones hadn't ended, and neither search can find a mechanism that wasn't among its routes.", "In our DFT code, a finer k-mesh moved barriers and reaction energies by under 0.01 eV on average (under 1%), and by 0.17 eV at most.", "Energies are electronic ones, extrapolated to no smearing, with no zero-point, thermal or entropy terms and no spin–orbit coupling. They hold for this slab and coverage, and the slab's size wasn't varied for this case."], "doubts": ["Some of these results are doubtful; see the notes after them."], "reacting_bonds": {"site_and_mechanism": "at an OH bonded to one Hf, with the proton of a neighbour, an OH bonded to two Hf", "bonds_to_form": ["H118–Cl129", "As127–O121"], "bonds_to_break": ["O115–H118", "As127–Cl129"], "pairs_that_the_search_drew_together": ["H124–O115"], "bonds_free_to_break_or_stay": ["O121–H124"]}, "outcome": "One saddle was found on the path. The path's largest rise is from the path's start to the products apart.", "values": [{"quantity": "barrier", "definition": "The energy of the saddle less that of the path's start.", "eV": {"r²SCAN+rVV10": 0.49, "HSE06-D3(BJ)": 0.51, "rev-vdW-DF2": 0.44, "RPBE": 0.47}, "agreement": "The slab's 3 methods with dispersion span 0.07 eV, or 14% of r²SCAN+rVV10's value.", "zero_point_term_to_add_eV": {"r²SCAN+rVV10": -0.13}}, {"quantity": "saddle's energy from the gas", "definition": "The energy of the saddle less that of the reactants apart. It's negative where the saddle lies below the gas's level.", "eV": {"r²SCAN+rVV10": -0.89, "HSE06-D3(BJ)": -1.08, "rev-vdW-DF2": -0.73, "RPBE": 0.33}, "agreement": "The slab's 3 methods with dispersion agree on the sign, and span 0.35 eV, or 39% of r²SCAN+rVV10's value. RPBE, without dispersion, has the opposite sign to r²SCAN+rVV10.", "zero_point_term_to_add_eV": {"r²SCAN+rVV10": -0.12}}, {"quantity": "reverse barrier", "definition": "The energy of the saddle less that of the path's end.", "eV": {"r²SCAN+rVV10": 0.18, "HSE06-D3(BJ)": 0.24, "rev-vdW-DF2": 0.17, "RPBE": 0.27}, "agreement": "The slab's 3 methods with dispersion span 0.07 eV, or 39% of r²SCAN+rVV10's value.", "zero_point_term_to_add_eV": {"r²SCAN+rVV10": -0.05}}, {"quantity": "largest rise", "definition": "Each method's own largest rise from one state to a later one, between the reactants and the products, among the states that it calculated. In r²SCAN+rVV10 it's from the path's start to the products apart.", "eV": {"r²SCAN+rVV10": 0.71, "HSE06-D3(BJ)": 0.71, "rev-vdW-DF2": 0.64, "RPBE": 0.47}, "agreement": "The slab's 3 methods with dispersion span 0.07 eV, or 10% of r²SCAN+rVV10's value.", "zero_point_term_to_add_eV": {"r²SCAN+rVV10": -0.13}}, {"quantity": "adsorption energy", "definition": "The energy of the path's start less that of the reactants apart. It's negative where the gas binds. In that state O121–As127 formed already, though none of the step's bonds has parted. The value includes a change of the surface's own, in which Hf107–O121 parted. Only places near the reacting sites were searched. In that state As127–Cl130 is already 26% longer than in the gas, so the molecule is partly split, and a whole one may bind far less.", "eV": {"r²SCAN+rVV10": -1.38, "HSE06-D3(BJ)": -1.6, "rev-vdW-DF2": -1.17, "RPBE": -0.15}, "agreement": "The slab's 3 methods with dispersion agree on the sign, and span 0.43 eV, or 31% of r²SCAN+rVV10's value. RPBE, without dispersion, has the same sign as r²SCAN+rVV10.", "zero_point_term_to_add_eV": {"r²SCAN+rVV10": 0.01}}, {"quantity": "reaction energy", "definition": "The energy of the products apart less that of the reactants apart. It's negative where the step releases energy. The surface after was relaxed from this path's end, and may not be in its lowest form.", "eV": {"r²SCAN+rVV10": -0.67, "HSE06-D3(BJ)": -0.89, "rev-vdW-DF2": -0.53, "RPBE": 0.07}, "agreement": "The slab's 3 methods with dispersion agree on the sign, and span 0.36 eV, or 54% of r²SCAN+rVV10's value. RPBE, without dispersion, has the opposite sign to r²SCAN+rVV10.", "zero_point_term_to_add_eV": {"r²SCAN+rVV10": -0.12}}, {"quantity": "reaction energy to the lowest product found", "definition": "The same equation's energy, to the lowest product found, which DFT relaxed from a form that this or a like step had reached. This case's series take this value. Its route or site, before it relaxed: with the As also on a lattice O, and both Cl stretched and bridging to Hf. In it O109 is bonded to As127, Hf107, Hf100 and Hf97; O121 is bonded to As127 and Hf97; As127 is bonded to O121, O109, Cl130, Cl128, Hf97 and Hf100. It's the lower of the two in r²SCAN+rVV10, but in RPBE the product of the plain reaction energy lies lower.", "eV": {"r²SCAN+rVV10": -0.99, "HSE06-D3(BJ)": -1.27, "rev-vdW-DF2": -0.78, "RPBE": 0.23}, "agreement": "The slab's 3 methods with dispersion agree on the sign, and span 0.49 eV, or 49% of r²SCAN+rVV10's value. RPBE, without dispersion, has the opposite sign to r²SCAN+rVV10."}, {"quantity": "reaction energy before anything leaves", "definition": "The energy of the path's end less that of the reactants apart.", "eV": {"r²SCAN+rVV10": -1.07, "HSE06-D3(BJ)": -1.32, "rev-vdW-DF2": -0.9, "RPBE": 0.06}, "agreement": "The slab's 3 methods with dispersion agree on the sign, and span 0.42 eV, or 39% of r²SCAN+rVV10's value. RPBE, without dispersion, has the opposite sign to r²SCAN+rVV10.", "zero_point_term_to_add_eV": {"r²SCAN+rVV10": -0.07}}, {"quantity": "desorption energy of what leaves", "definition": "The energy of the products apart less that of the path's end. It includes the surface's relaxation afterwards, and no barrier to it was searched for.", "eV": {"r²SCAN+rVV10": 0.4, "HSE06-D3(BJ)": 0.43, "rev-vdW-DF2": 0.36, "RPBE": 0.01}, "agreement": "The slab's 3 methods with dispersion agree on the sign, and span 0.07 eV, or 18% of r²SCAN+rVV10's value.", "zero_point_term_to_add_eV": {"r²SCAN+rVV10": -0.05}}], "rate_constants": {"about": "log₁₀ of rates in s⁻¹ over one saddle at one site, by harmonic transition-state theory. Each takes its method's energies, and r²SCAN+rVV10's quantum vibrations of the atoms that the zero-point terms cover, with those under 50 cm⁻¹ raised to that. The spread is that of the methods with dispersion. It isn't the whole error, since tunnelling, other paths, anharmonic motion and the other atoms' entropy are left out. None is given where a barrier is too low for the theory, or from a molecule that the method binds by under 3kT. They haven't been checked against measurements, and aren't rates of growth or etching.", "tables": [{"of": "From the path's start over the saddle. The molecule can desorb instead, so this doesn't rank gases by how readily they react. The products lie above this saddle, so the whole step can be far slower.", "rates": [{"celsius": 100, "log10_per_second": {"r²SCAN+rVV10": 7.5, "HSE06-D3(BJ)": 7.2, "rev-vdW-DF2": 8.2, "RPBE": 7.7}, "spread_in_decades": 1.0}, {"celsius": 200, "log10_per_second": {"r²SCAN+rVV10": 8.6, "HSE06-D3(BJ)": 8.3, "rev-vdW-DF2": 9.1, "RPBE": 8.7}, "spread_in_decades": 0.8}, {"celsius": 300, "log10_per_second": {"r²SCAN+rVV10": 9.2, "HSE06-D3(BJ)": 9.0, "rev-vdW-DF2": 9.6, "RPBE": null}, "spread_in_decades": 0.6}, {"celsius": 400, "log10_per_second": {"r²SCAN+rVV10": 9.7, "HSE06-D3(BJ)": 9.5, "rev-vdW-DF2": 10.1, "RPBE": null}, "spread_in_decades": 0.6}]}, {"of": "Backwards from the path's end over the saddle. The molecule can desorb instead, so this doesn't rank gases by how readily they react.", "rates": [{"celsius": 100, "log10_per_second": {"r²SCAN+rVV10": 10.1, "HSE06-D3(BJ)": 9.3, "rev-vdW-DF2": 10.2, "RPBE": null}, "spread_in_decades": 0.9}, {"celsius": 200, "log10_per_second": {"r²SCAN+rVV10": 10.4, "HSE06-D3(BJ)": 9.8, "rev-vdW-DF2": 10.5, "RPBE": null}, "spread_in_decades": 0.7}, {"celsius": 300, "log10_per_second": {"r²SCAN+rVV10": 10.6, "HSE06-D3(BJ)": 10.1, "rev-vdW-DF2": 10.7, "RPBE": null}, "spread_in_decades": 0.6}, {"celsius": 400, "log10_per_second": {"r²SCAN+rVV10": 10.8, "HSE06-D3(BJ)": 10.4, "rev-vdW-DF2": 10.9, "RPBE": null}, "spread_in_decades": 0.5}]}]}, "notes": ["The search met a form of the surface 0.03 eV below the one that it began from, and energies count from the lower. A state that doesn't share that form may be too high by about as much.", "HSE06-D3(BJ)'s exact exchange is on VASP's coarser grid (PRECFOCK = Fast). "], "states": {"about": "All of these are r²SCAN+rVV10's, unless a key names another method. An atom's number is its place in the cell, and a bonded neighbour is any atom within about 1.3 times the sum of the covalent radii, which at a saddle can be a mere contact. Energies count from the surface before the step, with any arriving gas far away. An imaginary wavenumber is from DFT's curvature along a direction that the optimiser's model gave, so its size is roughly a lower limit. Stiff vibrations are the harmonic ones above 1300 cm⁻¹, of the atoms around the reacting bonds alone. A slab's gap and edges are those of the whole thin slab at its k-points, surface states and underside included, so they aren't the material's own. Where a molecule has no bound empty level, its LUMO is a state of its box. The dipole is the whole cell's, and is positive where its positive end is on top. Bader's charges are from VASP's smooth valence density, in basins that critic2 found, and in tests lay up to 0.23 e from those of our DFT code (about 6% of Si's, and 10% of H's). ", "in_order": [{"state": "the surface before the step", "is": "a minimum", "lengths_Å": {"O115–H118": 0.97, "H124–O115": 5.43, "O121–H124": 0.96}, "stiff_vibrations_per_cm": [3750, 3766], "bonded_neighbours_Å": {"O115": "H118 0.97, Hf108 2.15, Hf92 2.20", "H118": "O115 0.97", "O121": "H124 0.96, Hf97 2.18, Hf107 2.29", "H124": "O121 0.96"}, "bader_charges_e": {"O115": -1.31, "H118": 0.64, "O121": -1.29, "H124": 0.61}, "gap_eV": {"r²SCAN+rVV10": 4.8, "HSE06-D3(BJ)": 5.86}, "band_edges_from_the_vacuum_eV": {"r²SCAN+rVV10": {"highest_filled": -6.81, "lowest_empty": -2.01}, "HSE06-D3(BJ)": {"highest_filled": -7.52, "lowest_empty": -1.67}}, "dipole_e_Å": 0.14}, {"state": "the arriving gas", "is": "a molecule of AsCl₃", "lengths_Å": {"As127–Cl129": 2.18}, "bonded_neighbours_Å": {"As127": "Cl128 2.18, Cl130 2.18, Cl129 2.18", "Cl129": "As127 2.18"}, "bader_charges_e": {"As127": 1.35, "Cl129": -0.45}, "homo_lumo_gap_eV": {"r²SCAN+rVV10": 5.13, "HSE06-D3(BJ)": 5.9}}, {"state": "the adsorbed complex", "is": "a minimum off the path, the lowest that was found with the gas whole, which may lie at another site", "energy_eV": -1.18, "lengths_Å": {"As127–Cl129": 2.23, "Cl130–Hf106": 2.81, "Cl129–Hf100": 2.86}, "other_bonds_since_the_reactants": "Hf100–Cl129 and Hf106–Cl130 formed, and Hf107–O121 parted"}, {"state": "the path's start", "is": "a minimum", "energy_eV": -1.38, "lengths_Å": {"H118–Cl129": 2.67, "As127–O121": 1.84, "O115–H118": 0.97, "As127–Cl129": 2.29, "H124–O115": 1.64, "O121–H124": 1.01}, "stiff_vibrations_per_cm": [2951, 3737], "bonded_neighbours_Å": {"O115": "H118 0.97, Hf108 2.18, Hf92 2.26", "H118": "O115 0.97", "O121": "H124 1.01, As127 1.84, Hf97 2.24", "H124": "O121 1.01", "As127": "O121 1.84, Cl128 2.18, Cl129 2.29, Cl130 2.75", "Cl129": "As127 2.29"}, "bader_charges_e": {"O115": -1.33, "H118": 0.64, "O121": -1.3, "H124": 0.7, "As127": 1.5, "Cl129": -0.53, "sum over the atoms from the gas": -0.13}, "gap_eV": {"r²SCAN+rVV10": 4.39, "HSE06-D3(BJ)": 5.25}, "dipole_e_Å": -0.4, "other_bonds_since_the_reactants": "Hf107–Cl130 formed, and Hf107–O121 parted"}, {"state": "the saddle", "is": "a saddle", "energy_eV": -0.89, "lengths_Å": {"H118–Cl129": 1.52, "As127–O121": 1.73, "O115–H118": 1.26, "As127–Cl129": 2.91, "H124–O115": 1.01, "O121–H124": 1.62}, "angles_deg": {"O115–H118–Cl129": 161, "As127–Cl129–H118": 90, "Cl129–As127–O121": 87, "H124–O121–As127": 115}, "imaginary_wavenumber_per_cm": 362, "stiff_vibrations_per_cm": [1514, 2918], "bonded_neighbours_Å": {"O115": "H124 1.01, H118 1.26, Hf108 2.24, Hf92 2.29", "H118": "O115 1.26, Cl129 1.52", "O121": "As127 1.73, Hf97 2.10", "H124": "O115 1.01", "As127": "O121 1.73, Cl128 2.18, Cl130 2.46", "Cl129": "H118 1.52"}, "bader_charges_e": {"O115": -1.34, "H118": 0.52, "O121": -1.24, "H124": 0.68, "As127": 1.53, "Cl129": -0.57}, "gap_eV": {"r²SCAN+rVV10": 4.37, "HSE06-D3(BJ)": 5.23}, "dipole_e_Å": -0.56, "other_bonds_since_the_reactants": "Hf107–Cl130 formed, and Hf107–O121 parted"}, {"state": "the path's end", "is": "a minimum", "energy_eV": -1.07, "lengths_Å": {"H118–Cl129": 1.32, "As127–O121": 1.72, "O115–H118": 1.73, "As127–Cl129": 4.64, "H124–O115": 0.99, "O121–H124": 1.83}, "stiff_vibrations_per_cm": [2402, 3359], "bonded_neighbours_Å": {"O115": "H124 0.99, Hf108 2.17, Hf92 2.22", "H118": "Cl129 1.32", "O121": "As127 1.72, Hf97 2.11", "H124": "O115 0.99", "As127": "O121 1.72, Cl128 2.19, Cl130 2.33, Hf97 3.34", "Cl129": "H118 1.32"}, "bader_charges_e": {"O115": -1.35, "H118": 0.4, "O121": -1.23, "H124": 0.67, "As127": 1.51, "Cl129": -0.44}, "gap_eV": {"r²SCAN+rVV10": 4.28, "HSE06-D3(BJ)": 5.2}, "dipole_e_Å": -0.47, "other_bonds_since_the_reactants": "Hf107–Cl130 formed, and Hf107–O121 parted"}, {"state": "the surface after the step", "is": "a minimum", "lengths_Å": {"As127–O121": 1.72, "H124–O115": 0.98, "O121–H124": 1.92}, "stiff_vibrations_per_cm": [3499], "bonded_neighbours_Å": {"O115": "H124 0.98, Hf108 2.14, Hf92 2.18", "O121": "As127 1.72, Hf97 2.11", "H124": "O115 0.98", "As127": "O121 1.72, Cl128 2.21, Cl130 2.32, Hf97 3.32"}, "bader_charges_e": {"O115": -1.34, "O121": -1.22, "H124": 0.67, "As127": 1.51}, "gap_eV": {"r²SCAN+rVV10": 4.24, "HSE06-D3(BJ)": 5.14}, "band_edges_from_the_vacuum_eV": {"r²SCAN+rVV10": {"highest_filled": -7.37, "lowest_empty": -3.13}, "HSE06-D3(BJ)": {"highest_filled": -7.92, "lowest_empty": -2.77}}, "dipole_e_Å": -0.31, "other_bonds_since_the_reactants": "Hf107–Cl130 formed, and Hf107–O121 parted"}, {"state": "the leaving gas", "is": "a molecule of HCl", "lengths_Å": {"H118–Cl129": 1.28}, "stiff_vibrations_per_cm": [2974], "bonded_neighbours_Å": {"H118": "Cl129 1.28", "Cl129": "H118 1.28"}, "bader_charges_e": {"H118": 0.29, "Cl129": -0.29}, "homo_lumo_gap_eV": {"r²SCAN+rVV10": 7.8, "HSE06-D3(BJ)": 8.31}}]}, "structures": {"about": "Positions in Å of the reacting groups and the atoms that hold them, with the vacuum along +z. The slab is periodic in its plane, so two bonded atoms may be printed a cell apart. The minima and saddles are r²SCAN+rVV10's.", "the path's start": "Hf92 7.76 5.33 14.46; Hf97 8.29 9.29 14.72; Hf107 11.23 10.87 15.19; Hf108 4.96 7.16 15.00; O115 6.65 6.37 16.13; H118 6.56 5.76 16.88; O121 8.05 8.49 16.80; H124 7.46 7.68 16.71; As127 9.21 8.30 18.21; Cl128 8.00 9.34 19.69; Cl129 8.42 6.22 18.74; Cl130 10.07 10.80 17.46", "the saddle": "Hf92 7.76 5.33 14.45; Hf97 8.27 9.29 14.72; Hf107 11.24 10.86 15.17; Hf108 4.95 7.16 15.00; O115 6.73 6.45 16.16; H118 7.15 6.04 17.27; O121 7.97 8.69 16.71; H124 7.19 7.33 16.32; As127 9.13 8.55 17.99; Cl128 7.93 9.35 19.62; Cl129 7.96 5.94 18.55; Cl130 10.13 10.76 17.59", "the path's end": "Hf92 7.75 5.34 14.47; Hf97 8.26 9.29 14.74; Hf107 11.26 10.86 15.13; Hf108 4.98 7.15 15.02; O115 6.68 6.37 16.13; H118 6.95 5.26 17.42; O121 8.07 8.72 16.76; H124 7.18 7.14 16.49; As127 9.46 8.58 17.78; Cl128 8.42 8.83 19.70; Cl129 7.39 4.47 18.38; Cl130 10.20 10.78 17.65"}, "notes_on_the_results": {"doubts": ["In the lowest product the As lies 3.15 and 3.42 Å from Hf97 and Hf100, across atoms that they share, so those two are contacts and not bonds.", "As the surface before the step was relaxed, Hf107–O121 formed, so it may differ from its description."]}, "run_times": ["search for the step's paths with the learned potential PET-MAD and D3(BJ) (130 atoms): 7,586 s on 16 vCPUs (AMD EPYC).", "first guesses at the step's saddles with the learned potential PET-MAD and D3(BJ) (130 atoms): 396 s on 16 vCPUs (AMD EPYC).", "searches for saddles and their ends with a learned potential, and not DFT, 3 runs (130 atoms): 35 to 320 s each on one shared H100.", "turning groups about their bonds, with no energies: 2 s on 4 vCPUs (Intel Xeon).", "relaxations with a learned potential, and not DFT, 2 runs (128 to 130 atoms): 24 to 42 s each on one shared H100.", "checks of the proposed structures with the learned potential PET-MAD and D3(BJ), 2 runs (130 atoms): 53 to 401 s each on 8 vCPUs (AMD EPYC).", "r²SCAN+rVV10 relaxation in VASP, with the learned potential PET-MAD choosing the steps (126 atoms): 1,140 s on 16 vCPUs (Intel Xeon).", "r²SCAN+rVV10 single point in VASP, after a rough start in RPBE, 15 runs (126 to 130 atoms): 317 to 882 s each on 32 vCPUs (AMD EPYC, Intel Xeon).", "r²SCAN+rVV10 relaxation of a molecule in VASP, with the learned potential PET-MAD choosing the steps, 2 runs (2 to 4 atoms): 74 to 486 s each on 8 vCPUs (AMD EPYC, Intel Xeon).", "r²SCAN+rVV10 single point of a molecule in VASP, after a rough start in RPBE, 2 runs (2 to 4 atoms): 102 to 113 s each on 8 vCPUs (AMD EPYC, Intel Xeon).", "r²SCAN+rVV10 search for saddles and their ends in VASP, with the learned potential PET-MAD choosing the steps (130 atoms): 10,374 s on 32 vCPUs (Intel Xeon).", "r²SCAN+rVV10 relaxation in VASP, with the learned potential PET-MAD choosing the steps, 10 runs (126 to 130 atoms): 496 to 1,972 s each on 32 vCPUs (AMD EPYC, Intel Xeon).", "search for the lowest product with the learned potential PET-MAD and D3(BJ) (130 atoms): 403 s on 16 vCPUs (AMD EPYC).", "relaxations with the learned potential PET-MAD and D3(BJ) (128 atoms): 174 s on 16 vCPUs (AMD EPYC).", "r²SCAN+rVV10 relaxation in VASP, by a preconditioned L-BFGS (128 atoms): 1,823 s on 32 vCPUs (AMD EPYC).", "rev-vdW-DF2 single point in VASP, after a rough start in RPBE, 6 runs (126 to 130 atoms): 288 to 613 s each on 16 vCPUs (AMD EPYC, Intel Xeon).", "RPBE single point in VASP, after a rough start in RPBE, 6 runs (126 to 130 atoms): 224 to 468 s each on 16 vCPUs (AMD EPYC, Intel Xeon).", "HSE06-D3(BJ) single point in VASP, after a rough start in RPBE, 6 runs (126 to 130 atoms): 1,424 to 3,930 s each on 32 vCPUs (AMD EPYC, Intel Xeon).", "rev-vdW-DF2 single point of a molecule in VASP, after a rough start in RPBE, 2 runs (2 to 4 atoms): 39 to 53 s each on 8 vCPUs (AMD EPYC, Intel Xeon).", "RPBE single point of a molecule in VASP, after a rough start in RPBE, 2 runs (2 to 4 atoms): 13 to 19 s each on 8 vCPUs (AMD EPYC, Intel Xeon).", "HSE06-D3(BJ) single point of a molecule in VASP, after a rough start in RPBE, 2 runs (2 to 4 atoms): 19 to 29 s each on 8 vCPUs (Intel Xeon).", "r²SCAN+rVV10 force constants by finite differences in VASP, 5 runs (126 to 130 atoms): 3,587 to 14,889 s each on 32 vCPUs (AMD EPYC, Intel Xeon).", "r²SCAN+rVV10 force constants by finite differences in VASP, 2 runs (2 to 4 atoms): 316 to 835 s each on 8 vCPUs (AMD EPYC, Intel Xeon)."]}